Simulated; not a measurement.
{"formula": "PbTiO3", "space_group": "P4mm", "property": "an insulator's quasiparticle gap, as photoemission measures it", "method": {"name": "G₀W₀, starting from the crystal as relaxed in r²SCAN", "program": "dft", "settings": {"start": "PBE"}, "as_run": ["G₀W₀ from PBE, by the DFT code, on the structure that r²SCAN relaxed in the DFT code, with the screening's full dependence on frequency and without spin–orbit coupling or phonons."], "by_quantity": ["band gap, least direct gap: G₀W₀ from PBE"], "in_general": "One step of many-body perturbation theory corrects a starting functional's band edges for screened exchange and correlation. Excitons, phonons and spin–orbit coupling, which usually lower absorption edges, are left out. Started from r²SCAN it averaged 0.1 eV above 24 simple solids' measured gaps, and started from HSE06 0.3, scattering by 0.2. Those tests extrapolated the basis, where this calculation takes the DFT code's correction for it, and their errors needn't hold where compact d or f levels form a band edge. The DFT code calculates the quasiparticle levels. Our own scripts extrapolate them in k-points, apply the DFT code's correction for the incomplete basis, interpolate the corrections onto the crystal's denser bands, and for heavy atoms may estimate spin–orbit coupling from its effect in r²SCAN.", "caveats": ["One step of GW depends on its start. From PBE it usually leaves gaps too narrow, most with shallow filled d levels, or where it more than doubles PBE's gap."]}, "notes": ["G₀W₀ from PBE, by the DFT code, on the structure that r²SCAN relaxed in the DFT code, with the screening's full dependence on frequency and without spin–orbit coupling or phonons."], "caution": "Some of these results are doubtful; see the notes after them.", "structure": {"cell": {"a": 3.842, "c": 4.486}, "sites": [["Pb", "1a", 0, 0, 0], ["Ti", "1b", 0.5, 0.5, 0.4515], ["O", "1b", 0.5, 0.5, 0.8397], ["O", "2c", 0.5, 0, 0.3486]], "relaxed_in": "r²SCAN", "starting_structure": "a measured one from the Crystallography Open Database"}, "values": {"band_gap_by_G₀W₀_from_PBE_in_eV": 3.39, "least_direct_gap_by_G₀W₀_from_PBE_in_eV": 4.12, "excess_of_the_least_direct_gap_over_the_band_gap_by_G₀W₀_from_PBE_in_eV": 0.73}, "notes_on_the_results": {"notes": ["Band gap by G₀W₀: 3.39 eV, indirect, from X to Z. The least direct gap is 4.12 eV, at X.", "In PBE, G₀W₀'s two edge states lie 1.83 eV apart. With bare exact exchange in place of PBE's exchange and correlation they would lie 13.3 eV apart, so screening takes back 9.9 eV. The quasiparticles' weights Z are 0.76 at the top and 0.73 at the bottom.", "Convergence: 128 k-points, with the screening and the empty bands cut off at 100 eV, give an unconverged 3.44 eV between the final edge states. Extrapolating the mesh, from 64 and 128 points, changes that by 0.00 eV. The DFT code's own correction for the incomplete basis, taken from two further runs on that finer mesh, one without it and one with it and with the program's own choice of bands and screening cutoff, changes those states' separation by −0.04 eV. The numerical error is about ±0.25 eV, mostly from the basis. That error's share from the basis isn't measured for this crystal, but is taken as 40% of the correction, and at least 0.25 eV.", "The compact d levels of Ti converge very slowly with the basis in GW, so where they form a band edge, the gap rests on the DFT code's correction for that basis, and may be off by a few tenths of an eV. But its accuracy isn't established for Ti, where the error may be larger. Spin–orbit coupling narrows r²SCAN's gap by 0.02 eV."], "on_the_method": {"caveats": ["The compact d levels of Ti converge very slowly with the basis in GW, so where they form a band edge, the gap rests on the DFT code's correction for that basis, and may be off by a few tenths of an eV. But its accuracy isn't established for Ti, where the error may be larger.", "The numerical error is about ±0.25 eV, mostly from the basis. That error's share from the basis isn't measured for this crystal, but is taken as 40% of the correction, and at least 0.25 eV."], "uncertainty_of_the_calculation": {"band gap": "0.25 eV"}}}, "run_times": {"this_calculation": ["G₀W₀@PBE quasiparticle energies with their ground state, 3 runs (5 atoms, 172 bands, 100 eV screening cutoff): from 27 s (32 k-points) to 6.3 min (128 k-points) on 4 vCPUs (Intel Xeon), summing to 7.7 min.", "r²SCAN single point with band energies, 3 runs (5 atoms, 150 k-points): from 3 s (bands at 5 k-points) to 6 s (bands at 10 k-points) on 4 vCPUs, summing to 14 s.", "G₀W₀@PBE quasiparticle energies without the basis correction, with their ground state (5 atoms, 128 k-points, 172 bands, 100 eV screening cutoff): 85 s on 4 vCPUs (Intel Xeon).", "G₀W₀@PBE quasiparticle energies with the basis correction, with their ground state (5 atoms, 128 k-points, 132 bands, 100 eV screening cutoff): 1.7 min on 4 vCPUs (Intel Xeon).", "r²SCAN+SOC single point with band energies (5 atoms, 150 k-points, with a search for the band edges over many further k-points): 13 s on 4 vCPUs (AMD EPYC).", "Together these used 45 vCPU-minutes."]}}